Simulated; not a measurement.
{"formula": "Ni5Pd6Cu", "space_group": "Immm", "property": "orbital make-up of the electronic states", "method": {"name": "r²SCAN, with Löwdin's projections of the states", "program": "our DFT code", "known_error": "In our tests on 61 crystals, our DFT code and VASP agreed within 0.05 eV on a centre and 1 point on a share nine times in ten, but another choice of orbitals often changes a share by 10 to 60% of itself, and typically moves a centre by 0.1 eV, or by 0.3 for an early metal's d and 0.7 for a metal's p."}, "notes": ["Our DFT code projects the states on free atoms' orbitals, made orthogonal by Löwdin's method, and our own script averages over energy, so counts and shares are approximate.", "A shell's centre is the mean energy of the middle 80% of its filled states, over all its element's atoms, and its marks are the means around their 10% and 90% points. Its count includes its share of the bonds, so a formally empty shell has one too.", "Energies are from the Fermi level, and states are counted down to −12 eV. A shell may have gaps between its marks, so its centre is a mean and needn't be a level. Weight in a distant band can pull a mark far out, and the centre too.", "Densities of states are of both spins, and are converged to about 5%, except beside narrow peaks and in dips. Those at the Fermi level are averaged over about 0.1 eV, so beside a steep edge they take in its tail.", "The rest of the states lies in shells that aren't named, such as most elements' outer s, or in no orbital, as between the atoms. Most metals' empty p shells aren't projected on, so their neighbours' counts and shares take in part of that weight.", "The remaining notes are on the crystal's structure and ground state.", "r²SCAN can give a metal moments that are too large, or that the real one lacks, and can choose the wrong order."], "structure": {"cell": {"a": 3.826, "b": 7.076, "c": 11.498}, "sites": [["Ni", "2a", 0, 0, 0], ["Ni", "4i", 0, 0, 0.3311], ["Ni", "4j", 0.5, 0, 0.1661], ["Pd", "4h", 0, 0.2508, 0.5], ["Pd", "8l", 0, 0.25, 0.1672], ["Cu", "2d", 0.5, 0, 0.5]], "relaxed_in": "r²SCAN", "starting_structure": "a calculated one from the Alexandria database"}, "values": {"filled_shells": {"Ni 3d": {"electrons_per_atom": 8.7, "centre_eV": -1.94, "lower_mark_eV": -4.1, "upper_mark_eV": -0.5}, "Pd 4d": {"electrons_per_atom": 9.3, "centre_eV": -3.2, "lower_mark_eV": -5.1, "upper_mark_eV": -1.0}, "Cu 3d": {"electrons_per_atom": 9.8, "centre_eV": -2.36, "lower_mark_eV": -4.1, "upper_mark_eV": -1.0}}, "states_at_the_fermi_level_per_eV_per_atom": 1.11, "mean_states_per_eV_per_atom_in_ranges_from_the_fermi_level": {"−1.5 to 0 eV": 1.79, "−0.3 to 0 eV": 1.1, "0 to 0.3 eV": 1.1, "0 to 1.5 eV": 0.55}, "shares_at_the_fermi_level_percent": {"Ni 3d": 61, "Pd 4d": 28, "Cu 3d": 2, "the rest": 9}, "states_at_the_fermi_level_per_eV_per_atom_of_its_element": {"Ni 3d": 1.62, "Pd 4d": 0.63, "Cu 3d": 0.26}}, "ground_state": {"method": "r²SCAN", "program": "our DFT code", "energy_above_hull_meV_per_atom": 51, "magnetic_order": "ferromagnetic"}, "notes_on_the_results": {"notes": ["Within 1.5 eV of the Fermi level the density of states, per eV and atom and averaged over about 0.1 eV, is highest (2.69) at −1.15 eV. Within 1.5 eV of the Fermi level it is lowest (0.23) at the upper end of that range."]}, "run_times": {"this_property": ["Our DFT code, r²SCAN single point with density of states (12 atoms, 11×11×11 k-mesh, 20×20×20 k-mesh for the density of states, spin-polarised): 4.0 min on 16 vCPUs (AMD EPYC)."]}}